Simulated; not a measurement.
{"film": "Co", "face": "Co(0001)", "precursor": "Co(Me-amd)2", "co_reactants": ["H2O"], "abbreviations": {"HMe-amd": "N,N'-dimethylacetamidine, C4H10N2", "Me-amd": "N,N'-dimethylacetamidinate, C4H9N2"}, "about": "A calculated cycle of thermal atomic layer deposition (ALD), in growth on one face of the film itself, so it says nothing of nucleation on another material. Its values are calculated, and use a measurement only where they say so. The precursor and the process may never have been tried, and volatility wasn't calculated. * marks an adsorbed species, (g) a gas and (s) a solid. Formulas show which atoms are joined, and no multiple bonds.", "caveat": "In rev-vdW-DF2's tests of this slab with Cl, CO and an adatom, a finer k-mesh than the energies' moved an energy of adsorption by up to 0.02 eV (1.2%), a wider cell (where the site was the same) by 0.01 eV (0.7%), and more held layers by 0.02 eV (0.9%), where the percentages are of those energies' mean size. r²SCAN+rVV10 makes the clean slab a stronger magnet than rev-vdW-DF2 does (1.80 μB an atom against 1.67), and can stand apart on it: counted from CH₄ and H₂, it puts a C atom 0.67 eV higher, against at most 0.13 on the pure metals without spin.", "series": ["Thermal ALD on Co(0001) with H2O, in which the metal's precursor changes", "Thermal ALD on Co(0001) from Co(Me-amd)2, in which the co-reactant changes", "Thermal ALD from Co(Me-amd)2 and H2O, in which the film or its face changes"], "conditions": "Co(Me-amd)2 at 10 Pa for 2 s, then H2O at 100 Pa for 10 s, each followed by 5 s in vacuum.", "method": {"slab": "The slab was cut from the crystal at rev-vdW-DF2's lattice (a = 2.478, c = 4.003 Å), and is 6.0 Å thick, with its lowest 50% of atoms held. It's a magnet in rev-vdW-DF2, with up to 1.7 μB on an atom, and the learned potentials that proposed its structures take no spin.", "dft": "Plane-wave PAW DFT in our DFT code. Each adsorbed fragment and each step was calculated alone on a slab about 11 to 14 Å wide. Learned potentials proposed poses and paths, and rev-vdW-DF2 gave the structures and the adsorbates' harmonic vibrations. r²SCAN+rVV10, optB88-vdW and RPBE are single points on those. optB88-vdW is close kin to rev-vdW-DF2, so their agreement shows little. RPBE has no dispersion, and can leave a molecule unbound on those structures, which acts as a false barrier to its landing, so its kinetics means little for bulky precursors.", "network": "The steps were listed by rule: the loss of each ligand, the scissions of small fragments, chosen transfers of H and of ligands, and the ways to volatile products. A step outside that list may be faster. A metal complex or silane that any of our cycles doses is taken only in the pose in which it lands, even where a step makes it on the face. Some have a form that is lower by 0.2 to about 2 eV, so such a step can be far too slow. A larger ligand breaks down only by the one or two routes that a rough search with the learned potential PET-MAD found easiest, and takes H in one order. That choice matters: for one Ru precursor, adding other cycles' carbon fragments cut the growth 7 to 600 times, and the precursor's own deposition thousands of times.", "rates": "Harmonic transition-state theory, on the adsorbates' own modes less a saddle's lowest, with those under 50 cm⁻¹ raised to that, and ideal gases with their full entropy. There's no tunnelling, and equivalent paths count once. Diffusion and a molecule's landing in its adsorbed state are assumed to have no barrier. An atom joins or leaves a solid, with no barrier, as a bare adatom. On a flat face a lone one usually lies well above the solid, so the last ligand may leave more easily at a real step or island. A metal atom can also do so with one of the face's O, as at a kink, and in a further run with one halogen. Either can give etching, which may or may not be real. Where DFT's layers of a compound film's own elements, or of Al or Zn, gather into islands, atoms also pass straight between those and the solids, which can speed etching as well as growth, though a step's values are a lone adatom's. Other atoms first have to leave theirs.", "simulation": "Our own mean-field rate equations, with 15 sites a nm² and nothing fitted to measurements, ran from the clean face for up to 100 cycles. Residues can go on building up for thousands, so even a growth that isn't marked as still changing may later fall, or stop. By-products never return, one with a metal, Si or B but no C or H leaves no faster than its vapour pressure in that functional allows (where it isn't also a reactant, and the calculated solids and 100 Pa of O2 can make it up; RPBE's is often many powers of ten above the others', and can give false etching), and the face keeps its structure. In a cycle, residues stay on top and block the face, and a solid that their chemical potentials favour is only noted. The precursor was also run by itself, on the steps that all its cycles on this face share, and once more with its metal's carbides, nitrides, oxides and phosphides free to grow and one atomic layer of the film within reach. Any carbon of its own can also become graphite, with no barrier, in a third such run, and in no other. In those three its own O, and its N except on a nitride, are crowded as its other fragments are. No other solid has a surface of its own, so the model can miss the growth of an oxide that ends a real window. The cycles ended sooner only where they repeated exactly, or were very slow to integrate. Any others are marked as still changing if their deposit varied by over 5% plus 0.005 atoms a nm² in the last 30, unless they swing. A swing's mean can depend on the time steps. Bare foreign adatoms that are under 1e-20 a site name no solid, unless the face also holds islands of them, or bare carbon chains.", "crowding": "A fragment's binding weakens as in DFT's layers of it, or of one with the same two or more atoms other than H, and steeply beyond the densest, which a small cell can make too sharp for a large ligand. Any other, and NH3, is raised by the layer's spreading pressure times its van der Waals footprint, and if it's volatile by at most its binding. Any attraction in DFT's layers is left out, unless single atoms gather into islands. A gas with a calculated vapour pressure counts as volatile above 1e-4 Pa, a sharp switch that can itself start or stop the growth. Only this cycle's own layers lend their curves, so another cycle on this face may crowd the same fragment differently. A molecule that may lie on top of the layer takes almost no room, so one that evaporates slowly can pile up past a layer. A metal complex's saddle is raised as its reactants are, and any other by the mean of its two sides. There are no hydrogen bonds between unlike species, so NH3 and H2O are hindered too much. In 5678 of our rev-vdW-DF2 calculations of a fragment or a saddle in a layer of another, made after this rule was chosen, the mean rise was 0.52 eV, and 0.80 eV by this rule, whose mean error was 0.50 eV (77% of the rises' mean size). 40% of those layers were of O, CO, Cl or F, and 75% on pure metals. A full layer can jam, since a step's products need their whole size in it, which can give a false lack of growth. Growth can be very sensitive to those sizes: making one residue 7% smaller cut one cycle's a hundredfold, and giving fragments that differ only in H their own sizes, in place of one, moved some onsets by over 200 K, in several functionals alike. The model also assumes that H crowds only H, that bare metal atoms crowd only each other, that a co-reactant's own O, N, halogen, Si, B, Al or Zn species crowd only each other (but for O beside a halide or oxide precursor), and that all the rest crowd each other. In DFT's layers those groups do crowd each other. The assumption stands in for a real layer's defects and for reactions on top of it, so the groups' amounts can add up to more than a real face holds. One further run has a single group. Where a layer was calculated in two cells, and its lone fragment binds more strongly in the wider one than in the narrower, that gain is left out, as is any smaller repulsion."}, "checks_against_measurements": ["This model missed our pass mark against published processes (70% of each outcome right, and temperatures within 50 K, better than guessing their median and 75% in order). So did an earlier version, whose cases guided its changes. It ran at its own doses, on flat faces, and is fitted to no case, but wasn't built blind to any. Growth counted, self-limited or not, at any temperature that the paper tried, unless one foreign solid stayed favoured. The figures are rev-vdW-DF2's. Its new cases are too few for a pass. Of 6 processes that grew the metal, it grew it in 3, but all of those are just old cases with one more dose. In 6 that grew an oxide or a nitride, it grew no metal, but nothing else either. For 7 precursors, its temperatures of decomposition were a mean 219 K from the published ones (42% of the absolute temperature; +162 K with its sign), or 120 K (23%; +40 K) if their carbon can become graphite, against 85 K for guessing their median. Many of the published ones are only upper bounds, and one is disputed. On the old cases, which are no test of the changes, it grew the metal in 19 of the 24 that did (RPBE in 4, and rev-vdW-DF2 in 2 if every adsorbate crowds every other), and wrongly in 3 of the 11 that didn't. It was off by 78 K (16%; +58 K) in 18 lowest reported temperatures of growth, against 47 K for guessing, and by 267 K (50%; +255 K) in 8 of decomposition, or 126 K (24%; +37 K) with graphite, against 86 K. Temperatures outside 50 to 650 °C count as those ends, and without graphite 9 of the 15 precursors didn't decompose below 650 °C. Most of the processes that grew the metal burn the ligands of Ru, Rh or Ir, and none confirms the model's growth from a chloride, or of a silicide or an aluminide.", "The model also missed our pass mark on published processes for Co, Cu, Ni, Pt, W and four nitrides, with no silicide or aluminide among them. They were listed beforehand, but the model was then changed after runs on closely related cycles, and a few weren't calculated. In rev-vdW-DF2 it grew the metal in 13 of 15 that did (7 if every adsorbate crowds every other, and 4 in RPBE), though two of those were only a Cu precursor's own decomposition. The count stayed at 13 until more of nitrogen's steps were added, which made it 14, but that came after these results had been seen, so the gain is no test. It grew the metal in just 2 of 12 more that had been set aside as poorer tests. It grew a conducting nitride in 2 of 10 that did, and only from 450 °C. Of 28 that gave an oxide, another nitride or nothing, it wrongly grew the conductor in 11 (4 with that crowding), and nothing in 14. With O₂ or O₃ as the only co-reactant, all 12 processes of Co, Cu, Ni and W really gave oxides, but it gave the metal in 7. It was off by a mean 122 K (23% of the absolute temperature; +89 K with its sign) in 11 lowest reported temperatures of growth, most of all on the nitrides, against 79 K for guessing their median. In 11 temperatures of decomposition, many only bounds and none on Cu or Ni, it was off by 264 K (51%; +264 K), or 135 K (26%; +84 K) with graphite, against 66 K. Those figures count as 650 °C the 2 that didn't grow below that, and the 7 that didn't decompose (1 with graphite).", "Against the tabulated enthalpies of 26 whole reactions of 12 precursors (halides, carbonyls and RuO₄), for each molecule of precursor, the mean absolute error was 1.57 eV (47% of the mean size) in rev-vdW-DF2, 1.59 (47%) in r²SCAN+rVV10, 1.94 (57%) in optB88-vdW and 1.76 (52%) in RPBE. Every one was too far uphill in every method, so the methods' spread doesn't show this error. VASP repeated three of them in all but RPBE, and was a further 0.05 to 0.36 eV uphill (2% to 13% of the error). In rev-vdW-DF2, 93 differences between them of over 0.3 eV (5.1 on average) were 15% off, and 95% had the right sign. So rev-vdW-DF2 missed our pass mark (0.5 eV and 15%). For 3 that burn two precursors' ligands, the mean absolute error was 5.53 eV (8.9% of the mean size) in rev-vdW-DF2, 4.46 (7.1%) in r²SCAN+rVV10, 5.67 (9.1%) in optB88-vdW and 4.88 (7.8%) in RPBE. So rev-vdW-DF2 missed our pass mark (the same).", "Against 15 barriers of small molecules on Ru, Rh, Ir and NiAl, derived from measurements (three are those of functionals that match molecular beams, one of them RPBE), the mean absolute error was 0.41 eV (46% of the mean size) in rev-vdW-DF2, 0.50 (55%) in r²SCAN+rVV10, 0.35 (39%) in optB88-vdW and 0.16 (18%) in RPBE. On average rev-vdW-DF2 put the 7 from the gas 0.56 eV (77%) too low, the 5 splittings on the surface 0.29 eV (31%) too low and the 3 recombinations 0.28 eV (22%) too high. In rev-vdW-DF2, 29 differences between them of over 0.2 eV (0.87 on average) were 58% off, and 86% had the right sign. So rev-vdW-DF2 missed our pass mark (0.2 eV and 25%, with differences under 50% off and 85% right in sign). RPBE met it. Trends between faces are barely tested. No measured case had a halogen, a precursor or a large ligand, or was on Mo or a silicide.", "Against 9 binding energies of H, O and small molecules on Ru, Rh and Ir, derived from measurements, the mean absolute error was 0.33 eV (29% of the mean size) in rev-vdW-DF2, 0.49 (43%) in r²SCAN+rVV10, 0.33 (29%) in optB88-vdW and 0.29 (25%) in RPBE. In rev-vdW-DF2, all of them were too strong. RPBE's error is mostly that of NH₃ and two alkanes, which it binds too weakly or not at all. In rev-vdW-DF2, 7 differences between them of over 0.2 eV (0.61 on average) were 25% off, and 100% had the right sign. So rev-vdW-DF2 missed our pass mark (0.2 eV and 25%, with differences under 50% off and 85% right in sign). Trends between faces are barely tested. No measured case had a halogen, a precursor or a large ligand, or was on Mo or a compound."], "this_network": {"fragments": 70, "steps": {"with a saddle": 111, "with no saddle on their lowest proposed path": 2, "with an estimated top": 1, "left out for want of a value": 1}, "layers": 17, "left_out": ["CH3NH2* → CH3* + NH2*"]}, "how_steps_are_given": "Each functional's list is the reaction energy and the barrier (electronic, in eV), and log10 of the rate constant per second at 200, 300 and 400 °C. All are for the bare face, and count from reactants that lie apart, so crowding changes them. A rate is the constant times each reactant's coverage, and a landing's is for one site at its dose's pressure. The bonds and the prefactor are rev-vdW-DF2's, and the prefactor goes with the electronic barrier at 300 °C. The lists of fastest steps rank only scissions, chosen transfers and desorption, and not additions or most other reverse steps, which may be faster.", "cycle": {"simulation": "rev-vdW-DF2's at 350 °C", "outcome": "self-limited growth", "its last cycle's balance for each Co atom, to two figures, without traces but with side reactions, which an endless supply of gas can make huge": "Co(Me-amd)2(g) + 7.6 H2O(g) → Co(s) + 3.6 CO2(g) + 4 HCN(g) + 0.36 CO(g) + 15 H2(g)", "route": "One closed route along that cycle's net flows, for one unit of Co. Others run beside it, so its net reaction needn't be the balance.", "net": {"reaction": "Co(Me-amd)2(g) + 8 H2O(g) → Co(s) + 4 CO2(g) + 4 HCN(g) + 15 H2(g)", "electronic energy, and free energy at 200, 300 and 400 °C with each gas at 1 bar, in eV": {"rev-vdW-DF2": [10.13, -1.03, -2.71, -4.43], "r²SCAN+rVV10": [11.8, 0.64, -1.04, -2.76], "optB88-vdW": [9.51, -1.65, -3.33, -5.05], "RPBE": [8.63, -2.53, -4.21, -5.93]}, "agreement": "The functionals agree on the sign at 300 °C, where they differ by up to 3.17 eV, or 112% of its mean size.", "by_other_methods": {"about": "Enthalpy at 298 K, partly from measurement. The gases and the solid's free atoms are in each method, in Gaussians, with rev-vdW-DF2's vibrations. The atoms condense by their elements' measured enthalpies of sublimation (CRC Handbook, 2000), and a compound forms from its elements in rev-vdW-DF2. It has no spin–orbit coupling, whose lowering of a heavy atom would put deposition further downhill. No rate or simulation uses it. Against the tabulated enthalpies of 12 reductions of gaseous halides and oxides by H₂, the mean absolute error was 0.46 eV (20% of the mean size) in ωB97M-V, 0.55 (23%) in ωB97M(2) and 0.35 (15%) in CCSD(T). So ωB97M-V missed our pass mark (0.5 eV and 15%). On the 26 reactions by which the slabs' methods were checked, the mean absolute error was 0.72 eV (21% of the mean size) in ωB97M-V, 0.85 (25%) in ωB97M(2) and 0.32 (9.4%) in CCSD(T). On the 3 that burn ligands, the mean absolute error was 1.68 eV (2.7% of the mean size) in ωB97M-V, 1.68 (2.7%) in ωB97M(2) and 0.32 (2.1%) in CCSD(T) (on the 1 that gave a value). No scored case had Rh or Ir. The double hybrid ωB97M(2) can break down on Ni and Co complexes: it gives 4.0 eV for Ni(CO)4 → Ni + 4 CO, over twice CCSD(T)'s 1.9. No scored case had Co.", "enthalpy_at_25_°C_eV": {"ωB97M-V": 8.37, "ωB97M(2)": 7.92}}}, "doses": [{"dose": "Co(Me-amd)2", "sum": "Co(Me-amd)2(g) → Co(s) + 4 HCN(g) + 7 H2(g) + 4 C*", "steps": [{"step": "Co(Me-amd)2(g) → Co(Me-amd)2*", "rev-vdW-DF2": [-3.46, 0.0, 3.7, 3.7, 3.7], "r²SCAN+rVV10": [-3.56, 0.0, 3.7, 3.7, 3.7], "optB88-vdW": [-3.42, 0.0, 3.7, 3.7, 3.7], "RPBE": [0.11, 0.11, -9.7, -9.4, -9.1]}, {"step": "Co(Me-amd)2* → Co(CH3NC(CH3)NCH2)(Me-amd)* + H*", "rev-vdW-DF2": [-0.06, 0.66, 7.4, 8.3, 9.0], "r²SCAN+rVV10": [0.13, 0.83, 5.5, 6.8, 7.7], "optB88-vdW": [0.06, 0.78, 6.1, 7.3, 8.1], "RPBE": [0.32, 1.0, 3.8, 5.4, 6.5], "bonds_at_the_saddle": "C–H 1.49 Å", "log10_prefactor": 14.2}, {"step": "Co(CH3NC(CH3)NCH2)(Me-amd)* → Co(Me-amd)* + CH3NC(CH3)NCH2*", "rev-vdW-DF2": [0.12, 0.94, 4.4, 6.2, 7.4], "r²SCAN+rVV10": [-0.26, 0.5, 9.1, 10.0, 10.7], "optB88-vdW": [0.0, 0.89, 4.9, 6.6, 7.7], "RPBE": [-0.83, 0.72, 6.8, 8.1, 9.1], "bonds_at_the_saddle": "Co–N 3.36 Å", "log10_prefactor": 14.4}, {"step": "Co(Me-amd)* → Co* + Me-amd*", "rev-vdW-DF2": [0.01, 0.22, 10.8, 11.1, 11.4], "r²SCAN+rVV10": [-0.04, 0.31, 9.8, 10.4, 10.8], "optB88-vdW": [0.03, 0.2, 11.0, 11.3, 11.6], "RPBE": [0.01, 0.17, 11.2, 11.5, 11.7], "bonds_at_the_saddle": "Co–N 2.85 Å", "log10_prefactor": 13.1}, {"step": "Me-amd* → CH3NC(CH3)NCH2* + H*", "rev-vdW-DF2": [-0.08, 0.61, 8.0, 8.9, 9.5], "r²SCAN+rVV10": [0.13, 0.75, 6.4, 7.6, 8.4], "optB88-vdW": [-0.01, 0.71, 6.9, 8.0, 8.8], "RPBE": [0.08, 0.76, 6.4, 7.5, 8.4], "bonds_at_the_saddle": "C–H 1.53 Å", "log10_prefactor": 14.2}, {"step": "CH3NC(CH3)NCH2* → CH3NC(CH3)NCH* + H*", "times": "2", "rev-vdW-DF2": [-0.24, 0.3, 11.1, 11.5, 11.8], "r²SCAN+rVV10": [-0.26, 0.26, 11.6, 11.9, 12.1], "optB88-vdW": [-0.15, 0.42, 9.9, 10.5, 10.9], "RPBE": [-0.13, 0.43, 9.8, 10.4, 10.8], "bonds_at_the_saddle": "C–H 1.58 Å", "log10_prefactor": 14.2}, {"step": "CH3NC(CH3)NCH* → CH3NC(CH3)NC* + H*", "times": "2", "rev-vdW-DF2": [-0.18, 1.0, 3.0, 4.6, 5.7], "r²SCAN+rVV10": [-0.09, 1.31, -0.3, 1.9, 3.4], "optB88-vdW": [-0.19, 1.11, 1.9, 3.7, 4.9], "RPBE": [-0.34, 1.42, -1.4, 0.9, 2.6], "bonds_at_the_saddle": "C–H 1.62 Å", "log10_prefactor": 13.4}, {"step": "CH3NC(CH3)NC* → CH2NC(CH3)NC* + H*", "times": "2", "rev-vdW-DF2": [0.01, 0.74, 5.8, 7.0, 7.8], "r²SCAN+rVV10": [-0.23, 0.78, 5.4, 6.6, 7.5], "optB88-vdW": [0.17, 0.86, 4.5, 5.9, 6.8], "RPBE": [0.43, 0.99, 3.1, 4.7, 5.8], "bonds_at_the_saddle": "C–H 1.54 Å", "log10_prefactor": 13.5}, {"step": "CH2NC(CH3)NC* → CHNC(CH3)NC* + H*", "times": "2", "rev-vdW-DF2": [-0.24, 0.38, 10.2, 10.7, 11.1], "r²SCAN+rVV10": [0.02, 0.54, 8.5, 9.3, 9.9], "optB88-vdW": [-0.21, 0.42, 9.7, 10.3, 10.8], "RPBE": [-0.25, 0.46, 9.3, 10.0, 10.5], "bonds_at_the_saddle": "C–H 1.59 Å", "log10_prefactor": 14.0}, {"step": "CHNC(CH3)NC* → CNC(CH3)NC* + H*", "times": "2", "rev-vdW-DF2": [-0.55, 0.23, 12.5, 12.8, 13.0], "r²SCAN+rVV10": [-0.6, 0.12, 13.0, 13.1, 13.1], "optB88-vdW": [-0.53, 0.27, 12.1, 12.4, 12.7], "RPBE": [-0.7, 0.07, 13.0, 13.1, 13.1], "bonds_at_the_saddle": "C–H 1.39 Å", "log10_prefactor": 14.8}, {"step": "CNC(CH3)NC* → CNC(CH2)NC* + H*", "times": "2", "rev-vdW-DF2": [0.61, 1.38, -1.5, 0.8, 2.4], "r²SCAN+rVV10": [0.6, 1.53, -3.1, -0.5, 1.3], "optB88-vdW": [0.64, 1.55, -3.3, -0.7, 1.1], "RPBE": [0.74, 2.1, -9.2, -5.5, -3.0], "bonds_at_the_saddle": "C–H 1.53 Å", "log10_prefactor": 13.0}, {"step": "CNC(CH2)NC* → CH2CNC* + CN*", "times": "2", "rev-vdW-DF2": [0.28, 1.16, 0.7, 2.7, 4.1], "r²SCAN+rVV10": [0.17, 1.3, -0.8, 1.5, 3.1], "optB88-vdW": [0.38, 1.28, -0.6, 1.7, 3.2], "RPBE": [0.86, 1.76, -5.8, -2.6, -0.4], "bonds_at_the_saddle": "N–C 1.98 Å", "log10_prefactor": 12.9}, {"step": "CH2CNC* → CH2C* + CN*", "times": "2", "rev-vdW-DF2": [-0.82, 0.32, 10.4, 11.0, 11.4], "r²SCAN+rVV10": [-1.02, 0.19, 11.8, 12.2, 12.4], "optB88-vdW": [-0.85, 0.3, 10.6, 11.2, 11.6], "RPBE": [-0.83, 0.27, 11.0, 11.5, 11.8], "bonds_at_the_saddle": "N–C 1.78 Å", "log10_prefactor": 13.9}, {"step": "CH2C* → CHC* + H*", "times": "2", "rev-vdW-DF2": [-0.21, 0.66, 7.3, 8.3, 8.9], "r²SCAN+rVV10": [-0.42, 0.54, 8.5, 9.3, 9.8], "optB88-vdW": [-0.1, 0.79, 5.9, 7.1, 8.0], "RPBE": [-0.03, 0.85, 5.3, 6.6, 7.5], "bonds_at_the_saddle": "C–H 1.37 Å", "log10_prefactor": 14.0}, {"step": "CHC* → CH* + C*", "times": "2", "rev-vdW-DF2": [0.49, 1.36, -1.0, 1.4, 3.2], "r²SCAN+rVV10": [1.23, 1.84, -6.2, -2.9, -0.5], "optB88-vdW": [0.47, 1.36, -1.1, 1.3, 3.1], "RPBE": [0.66, 1.48, -2.4, 0.3, 2.2], "bonds_at_the_saddle": "C–C 1.91 Å", "log10_prefactor": 13.3}, {"step": "CH* → C* + H*", "times": "2", "rev-vdW-DF2": [0.28, 1.03, 3.3, 5.1, 6.3], "r²SCAN+rVV10": [0.4, 1.22, 1.3, 3.4, 4.9], "optB88-vdW": [0.33, 1.09, 2.7, 4.5, 5.9], "RPBE": [0.44, 1.2, 1.6, 3.6, 5.1], "bonds_at_the_saddle": "C–H 1.66 Å", "log10_prefactor": 14.2}, {"step": "CN* + H* → HCN*", "times": "4", "rev-vdW-DF2": [-0.03, 0.89, 4.2, 5.9, 7.0], "r²SCAN+rVV10": [0.04, 1.07, 2.4, 4.3, 5.7], "optB88-vdW": [-0.03, 0.91, 4.0, 5.7, 6.9], "RPBE": [-0.04, 0.91, 4.0, 5.7, 6.9], "bonds_at_the_saddle": "C–H 1.60 Å", "log10_prefactor": 13.7}, {"step": "HCN* → HCN(g)", "times": "4", "rev-vdW-DF2": [1.91, 1.91, -3.1, 0.4, 2.8], "r²SCAN+rVV10": [2.08, 2.08, -4.9, -1.1, 1.5], "optB88-vdW": [1.76, 1.76, -1.4, 1.7, 3.9], "RPBE": [1.01, 1.01, 6.5, 8.3, 9.5], "log10_prefactor": 17.2}, {"step": "2 H* → H2*, with no saddle by assumption", "times": "7", "note": "Many starts of H2* fell apart as they relaxed on the learned potential PET-MAD, so the simulation lets it split and rejoin with no saddle, beside any path that has one. DFT didn't test that.", "reaction_energy_eV": {"rev-vdW-DF2": 0.81, "r²SCAN+rVV10": 0.94, "optB88-vdW": 0.78, "RPBE": 0.78}}, {"step": "H2* → H2(g)", "times": "7", "rev-vdW-DF2": [0.29, 0.29, 11.6, 12.0, 12.3], "r²SCAN+rVV10": [0.34, 0.34, 11.0, 11.6, 11.9], "optB88-vdW": [0.22, 0.22, 12.4, 12.7, 12.9], "RPBE": [0.02, 0.02, 13.0, 13.1, 13.1], "log10_prefactor": 14.6}, {"step": "Co* → Co(s)", "reaction_energy_eV": {"rev-vdW-DF2": -1.03, "r²SCAN+rVV10": -0.95, "optB88-vdW": -0.98, "RPBE": -0.94}}]}, {"dose": "H2O", "sum": "8 H2O(g) + 4 C* → 4 CO2(g) + 8 H2(g)", "steps": [{"step": "H2O(g) → H2O*", "times": "8", "rev-vdW-DF2": [-0.44, 0.0, 5.3, 5.2, 5.2], "r²SCAN+rVV10": [-0.55, 0.0, 5.3, 5.2, 5.2], "optB88-vdW": [-0.45, 0.0, 5.3, 5.2, 5.2], "RPBE": [-0.05, 0.0, 3.3, 3.5, 3.6]}, {"step": "CO2* → CO2(g)", "times": "4", "rev-vdW-DF2": [0.16, 0.16, 12.5, 12.6, 12.7], "r²SCAN+rVV10": [0.23, 0.23, 11.7, 12.0, 12.1], "optB88-vdW": [0.21, 0.21, 11.9, 12.1, 12.3], "RPBE": [-0.07, 0.0, 13.0, 13.1, 13.1], "log10_prefactor": 14.0}, {"step": "H2* → H2(g)", "times": "8", "values": "as above"}, {"step": "H2O* + O* → 2 OH*", "times": "8", "rev-vdW-DF2": [-0.37, 0.29, 10.0, 10.3, 10.6], "r²SCAN+rVV10": [-0.84, 0.11, 11.9, 11.9, 11.9], "optB88-vdW": [-0.37, 0.28, 10.1, 10.4, 10.6], "RPBE": [-0.16, 0.4, 8.8, 9.4, 9.7], "bonds_at_the_saddle": "O–H 1.42 Å, H–O 1.09 Å", "log10_prefactor": 12.9}, {"step": "OH* → H* + O*", "times": "16", "rev-vdW-DF2": [-0.31, 1.0, 4.2, 5.7, 6.8], "r²SCAN+rVV10": [-0.12, 1.14, 2.7, 4.5, 5.8], "optB88-vdW": [-0.29, 1.06, 3.6, 5.2, 6.4], "RPBE": [-0.24, 1.03, 3.9, 5.5, 6.6], "bonds_at_the_saddle": "O–H 1.31 Å", "log10_prefactor": 14.6}, {"step": "C* + O* → CO*", "times": "4", "rev-vdW-DF2": [-0.54, 1.74, -5.0, -1.8, 0.5], "r²SCAN+rVV10": [-0.79, 1.6, -3.5, -0.6, 1.5], "optB88-vdW": [-0.55, 1.76, -5.2, -1.9, 0.4], "RPBE": [-0.97, 1.66, -4.1, -1.0, 1.1], "bonds_at_the_saddle": "C–O 1.80 Å", "log10_prefactor": 13.5}, {"step": "CO* + O* → CO2*", "times": "4", "rev-vdW-DF2": [1.2, 1.43, -2.2, 0.5, 2.4], "r²SCAN+rVV10": [1.07, 1.16, 0.7, 2.8, 4.4], "optB88-vdW": [1.15, 1.41, -2.0, 0.6, 2.5], "RPBE": [0.49, 1.3, -0.8, 1.6, 3.3], "bonds_at_the_saddle": "O–C 1.59 Å", "log10_prefactor": 13.0}, {"step": "2 H* → H2*, with no saddle by assumption", "times": "8", "values": "as above"}]}]}, "competing_reactions": {"fastest_steps_of_each_reactant_and_ligand": {"Co(Me-amd)2*": [{"step": "Co(Me-amd)2* → Co(CH3NC(CH3)NCH2)(Me-amd)* + H*", "values": "as above"}, {"step": "Co(Me-amd)2* → Co(Me-amd)* + Me-amd*", "rev-vdW-DF2": [0.13, 1.0, 4.1, 5.9, 7.2], "r²SCAN+rVV10": [-0.25, 0.67, 7.6, 8.8, 9.6], "optB88-vdW": [0.07, 0.94, 4.6, 6.4, 7.6], "RPBE": [-0.59, 0.7, 7.3, 8.5, 9.4], "bonds_at_the_saddle": "Co–N 2.70 Å", "log10_prefactor": 14.7}, {"step": "Co(Me-amd)2* + H* → Co(Me-amd)* + HMe-amd*", "rev-vdW-DF2": [0.54, 1.95, -5.2, -1.6, 0.9], "r²SCAN+rVV10": [0.25, 1.79, -3.4, -0.2, 2.1], "optB88-vdW": [0.5, 1.93, -4.9, -1.4, 1.1], "RPBE": [-0.04, 1.48, -0.2, 2.5, 4.4], "bonds_at_the_saddle": "Co–N 3.67 Å, N–H 1.38 Å", "log10_prefactor": 15.6}, {"step": "Co(Me-amd)2* → Co(Me-amd)2(g)", "rev-vdW-DF2": [3.46, 3.46, -11.6, -5.3, -0.8], "r²SCAN+rVV10": [3.56, 3.56, -12.6, -6.1, -1.6], "optB88-vdW": [3.42, 3.42, -11.2, -4.9, -0.5], "RPBE": [-0.11, 0.0, 13.0, 13.1, 13.1], "log10_prefactor": 25.2}], "H2O*": [{"step": "H2O* → H2O(g)", "rev-vdW-DF2": [0.44, 0.44, 10.8, 11.4, 11.8], "r²SCAN+rVV10": [0.55, 0.55, 9.6, 10.4, 11.0], "optB88-vdW": [0.45, 0.45, 10.7, 11.3, 11.7], "RPBE": [0.05, 0.05, 13.0, 13.1, 13.1], "log10_prefactor": 15.3}, {"step": "H2O* + O* → 2 OH*", "values": "as above"}, {"step": "Me-amd* + H2O* → HMe-amd* + OH*", "rev-vdW-DF2": [-0.27, 0.26, 9.4, 9.6, 9.8], "r²SCAN+rVV10": [-0.46, 0.36, 8.3, 8.7, 9.1], "optB88-vdW": [-0.23, 0.29, 9.1, 9.4, 9.6], "RPBE": [0.15, 0.6, 5.8, 6.7, 7.3], "bonds_at_the_saddle": "O–H 1.26 Å, N–H 1.24 Å", "log10_prefactor": 11.9}], "Me-amd*": [{"step": "Me-amd* + H2O* → HMe-amd* + OH*", "values": "as above"}, {"step": "Me-amd* → CH3NC(CH3)NCH2* + H*", "values": "as above"}]}, "the_precursor_alone": {"about": "One dose and purge of the precursor on the clean face at 400 °C, in rev-vdW-DF2's simulation.", "gases_given_off_less_taken_up_per_nm2": {"H2(g)": 25, "HCN(g)": 14, "Co(Me-amd)2(g)": -3.5}, "left_on_each_nm2": {"C*": 14, "C2*": 0.052}, "one_of_its_routes": "Co(Me-amd)2(g) → Co(s) + 4 HCN(g) + 7 H2(g) + 4 C*", "steps": [{"step": "Co(Me-amd)2(g) → Co(Me-amd)2*", "values": "as above"}, {"step": "Co(Me-amd)2* → Co(CH3NC(CH3)NCH2)(Me-amd)* + H*", "values": "as above"}, {"step": "Co(CH3NC(CH3)NCH2)(Me-amd)* → Co(Me-amd)* + CH3NC(CH3)NCH2*", "values": "as above"}, {"step": "Co(Me-amd)* → Co* + Me-amd*", "values": "as above"}, {"step": "Me-amd* → CH3NC(CH3)NCH2* + H*", "values": "as above"}, {"step": "CH3NC(CH3)NCH2* → CH3NC(CH3)NCH* + H*", "times": "2", "values": "as above"}, {"step": "CH3NC(CH3)NCH* → CH3NC(CH3)NC* + H*", "times": "2", "values": "as above"}, {"step": "CH3NC(CH3)NC* → CH2NC(CH3)NC* + H*", "times": "2", "values": "as above"}, {"step": "CH2NC(CH3)NC* → CHNC(CH3)NC* + H*", "times": "2", "values": "as above"}, {"step": "CHNC(CH3)NC* → CNC(CH3)NC* + H*", "times": "2", "values": "as above"}, {"step": "CNC(CH3)NC* → CNC(CH2)NC* + H*", "times": "2", "values": "as above"}, {"step": "CNC(CH2)NC* → CH2CNC* + CN*", "times": "2", "values": "as above"}, {"step": "CH2CNC* → CH2C* + CN*", "times": "2", "values": "as above"}, {"step": "CH2C* → CHC* + H*", "times": "2", "values": "as above"}, {"step": "CHC* → CH* + C*", "times": "2", "values": "as above"}, {"step": "CH* → C* + H*", "times": "2", "values": "as above"}, {"step": "CN* + H* → HCN*", "times": "4", "values": "as above"}, {"step": "HCN* → HCN(g)", "times": "4", "values": "as above"}, {"step": "2 H* → H2*, with no saddle by assumption", "times": "7", "values": "as above"}, {"step": "H2* → H2(g)", "times": "7", "values": "as above"}, {"step": "Co* → Co(s)", "values": "as above"}]}, "by_thermodynamics": {"about": "Each reactant's most favourable overall reaction by itself or with the film, whatever its rate, among the calculated solids and this network's gases, by rev-vdW-DF2's free energy at 300 °C.", "Co(Me-amd)2": {"reaction": "Co(Me-amd)2(g) → Co(s) + 7/2 C(s) + 2 N2(g) + 9/2 CH4(g)", "electronic energy, and free energy at 200, 300 and 400 °C with each gas at 1 bar, in eV": {"rev-vdW-DF2": [-3.82, -7.5, -8.17, -8.82], "r²SCAN+rVV10": [-3.8, -7.48, -8.15, -8.8], "optB88-vdW": [-3.9, -7.58, -8.25, -8.9], "RPBE": [-4.54, -8.22, -8.89, -9.55]}, "agreement": "The functionals agree on the sign at 300 °C, where they differ by up to 0.74 eV, or 9% of its mean size."}, "H2O": "none"}, "decomposition_in_the_gas": {"method": "Single points in Gaussian bases in our DFT code, on PBE0-D3(BJ) structures, for the single steps that a search with the learned potential OrbMol-v2 found likeliest. Saddles have transition-state theory's rates, and bonds that break without one a ceiling, from rejoining at every collision. The rates are for 10 Pa of the vapour in 100 Pa of N2, and are forward ones alone, so less is lost where the products rejoin. Surfaces, chains and routes of several steps aren't counted, and can be far faster. Against 5 measured rates of silanes' and aluminium alkyls' eliminations at high pressure, the rates were off by a mean factor of 18.1 in ωB97M-V, 19.8 in PBE0-D3(BJ) and 86.0 in r²SCAN-D4. As free-energy barriers, in ωB97M-V, 8 differences between them of over 0.2 eV (0.68 on average) were 29% off, and 100% had the right sign. So ωB97M-V missed our pass mark (tenfold, with differences under 50% off and 85% right in sign). No transition metal's rate was checked, nor the slowing at low pressure. These rates aren't in the simulation.", "Co(Me-amd)2": {"fastest_at_400_°C": "Co(Me-amd)2 → CoH(Me-amd) + CH3NC(CH3)NCH2", "log10 of a ceiling on the calculated channels' forward rate per second at 200, 300 and 400 °C": {"ωB97M-V": [-8.4, -3.3, 0.2], "PBE0-D3(BJ)": [-9.8, -4.4, -0.7], "r²SCAN-D4": [-8.3, -3.6, -0.1], "ωB97M(2)": [-9.2, -4.0, -0.3]}}, "H2O": {"fastest_at_400_°C": "H2O → OH + H", "log10 of a ceiling on the calculated channels' forward rate per second at 200, 300 and 400 °C": {"ωB97M-V": [-45.4, -36.0, -29.4], "PBE0-D3(BJ)": [-44.1, -35.0, -28.5], "r²SCAN-D4": [-44.1, -34.9, -28.5], "ωB97M(2)": [-45.7, -36.3, -29.6], "CCSD(T)": [-45.7, -36.3, -29.6]}}}}, "simulated_growth": {"about": "Simulated every 25 °C. Growth is the metal's atoms a nm² in the last cycle, and counts from 0.15. It's unlimited, as in chemical vapour deposition, if it's over 30 or if a dose of the precursor by itself still deposits over a quarter as much after 200 to 1,900 s of it, on the shared steps, which lack any traps or routes that this cycle's add. That deposit may then still be changing, by tenfold or more. What one reactant deposits otherwise is named at about that share, and etching is a net loss of the metal. Such rates assume an endless supply of gas. Self-limited growth needn't be saturated, since the cycle may clear the residues that stop a reactant by itself. A window is where growth is self-limited, the metal's share of the deposit is within 9 at.% of the film's, the precursor doesn't go on depositing with its residues, and no foreign solid is named. One is named only if it's favoured at the end of every dose (in unlimited growth, of the precursor's), among the elements and the incomplete set of compounds, nearly all binary, that were calculated. The face also has to hold over one atom a nm² of each of its foreign elements, even if only in whole ligands, so a solid may be favoured within a window too. Of several, the one that gains most for each of its atoms is named, though another may be more stable. All four functionals put every checked deposition from a halide, a carbonyl or RuO4 too far uphill, by about half of its enthalpy's mean size, so a lack of growth, or etching, may be false even where they agree.", "doubt": "With no Hubbard U, rev-vdW-DF2 forms CoO from its elements with a static energy of -1.58 eV, 32% less in size than r²SCAN+rVV10's -2.33, so it may miss an oxide. The precursor's carbon has no sink in the model's main runs, so any that stays shuts the face, and limits the growth by assumption. A lack of deposition by the precursor alone, or a window's upper end, is therefore no sign that it's stable. In the other limit, if its carbon can also become graphite with no barrier, which may be too easy, the precursor alone first goes on depositing at 250 °C in rev-vdW-DF2. Only bare C atoms and chains become graphite, so any other fragments can jam the face, and delay that by over 100 K. Each functional takes free Co(Me-amd)2 at its own lowest spin, with 1 unpaired electron in rev-vdW-DF2, but 3 in r²SCAN+rVV10. On the face they all began from rev-vdW-DF2's spin, so one that favours another may bind it too weakly, by up to several tenths of an eV. Near or below the simulated amounts of C*, DFT's layers rebuild the face or react, so their saturation is unsure, and a real face may go on reacting. Whether rev-vdW-DF2 has a window rests on which adsorbates are assumed to crowd each other.", "rev-vdW-DF2": {"outcomes": {"50 to 200 °C": "no growth of Co, with solid C favoured", "225 to 275 °C": "self-limited growth, with solid C favoured", "300 to 650 °C": "self-limited growth"}, "°C": [100, 150, 200, 250, 300, 350, 400], "Co in a cycle": [0, 0, 0.023, 1.0, 2.0, 4.4, 4.7], "Co from the precursor alone, with no sink for its carbon": [0, 0, 0, 0, 0, 0, 0], "Co from the precursor alone, if its residues can form solids, and its carbon graphite, with no barrier": [0, 0, 0, 0.4, 1.8, 12, 78], "C left in broken ligands by its first dose": [12, 12, 12, 11, 9.8, 14, 14], "at_200_°C_where_the_cycles_give_no_growth": {"left_on_each_nm2": {"O*": 11, "CNC(CH3)NC*": 2.9, "C*": 0.099, "CN*": 0.06}, "most_limiting_step": "CNC(CH2)NC* → CH2CNC* + CN*, in the dose and purge of H2O. Its barrier on the bare face is 1.16 eV. Made ten times faster both ways, it raises the growth a few cycles later from 0.023 to 0.12, the most of 26 tried that pile up no residue. Over the last 20 of 200 more cycles the mean growth is 0.12 with that haste, and 0.023 without."}}, "r²SCAN+rVV10": {"outcomes": {"50 to 100 °C": "no growth of Co, with solid Co3O4 favoured", "125 to 250 °C": "no growth of Co, with solid C favoured", "275 to 325 °C": "self-limited growth, with solid C favoured", "350 to 650 °C": "self-limited growth"}, "°C": [100, 150, 200, 250, 300, 350, 400], "Co in a cycle": [0.0054, 0, 0, 0.041, 1.0, 1.9, 2.8], "Co from the precursor alone, with no sink for its carbon": [0.0061, 0, 0, 0, 0, 0, 0], "Co from the precursor alone, if its residues can form solids, and its carbon graphite, with no barrier": [0.0061, 0, 0, 0.0067, 0.32, 2.2, 9.3], "C left in broken ligands by its first dose": [12, 12, 12, 12, 12, 8.2, 9.5], "at_250_°C_where_the_cycles_give_no_growth": {"left_on_each_nm2": {"O*": 7.1, "CNC(CH3)NC*": 2.9, "CN*": 0.13, "CNC(CH2)NC*": 0.058}, "most_limiting_step": "CNC(CH2)NC* → CH2CNC* + CN*, in the dose and purge of H2O. Its barrier on the bare face is 1.30 eV. Made ten times faster both ways, it raises the growth a few cycles later from 0.041 to 0.17, the most of 26 tried that pile up no residue. Over the last 20 of 200 more cycles the mean growth is 0.18 with that haste, and 0.041 without."}}, "optB88-vdW": {"outcomes": {"50 °C": "no growth of Co", "75 to 225 °C": "no growth of Co, with solid C favoured", "250 to 300 °C": "self-limited growth, with solid C favoured", "325 °C": "self-limited growth, with solid Co3O4 favoured", "350 to 650 °C": "self-limited growth"}, "°C": [100, 150, 200, 250, 300, 350, 400], "Co in a cycle": [0, 0, 0, 0.18, 0.98, 3.1, 4.7], "Co from the precursor alone, with no sink for its carbon": [0, 0, 0, 0.02, 0, 0, 0], "Co from the precursor alone, if its residues can form solids, and its carbon graphite, with no barrier": [0, 0, 0, 0.052, 0.79, 2.6, 14], "C left in broken ligands by its first dose": [12, 12, 12, 12, 10, 11, 14], "at_225_°C_where_the_cycles_give_no_growth": {"left_on_each_nm2": {"O*": 11, "CNC(CH3)NC*": 2.9, "CNC(CH2)NC*": 0.075, "CN*": 0.055}, "most_limiting_step": "CNC(CH2)NC* → CH2CNC* + CN*, in the dose and purge of H2O. Its barrier on the bare face is 1.28 eV. Made ten times faster both ways, it raises the growth a few cycles later from 0.023 to 0.065, the most of 29 tried that pile up no residue. Over the last 20 of 200 more cycles the mean growth is 0.065 with that haste, and 0.023 without."}}, "RPBE": {"outcomes": {"50 to 300 °C": "no growth of Co", "325 to 500 °C": "no growth of Co, with solid Co3O4 favoured", "525 to 650 °C": "no growth of Co"}, "°C": [100, 150, 200, 250, 300, 350, 400], "Co in a cycle": [0, 0, 0, 0, 0, 0, 0], "Co from the precursor alone, with no sink for its carbon": [0, 0, 0, 0, 0, 0, 0], "Co from the precursor alone, if its residues can form solids, and its carbon graphite, with no barrier": [0, 0, 0, 0, 0, 0, 0], "C left in broken ligands by its first dose": [0, 0, 0, 0, 0, 0, 0], "at_400_°C_where_the_cycles_give_no_growth": {"left_on_each_nm2": {"O*": 9.4}}}, "rev-vdW-DF2, if every adsorbate crowds every other": {"50 °C": "no growth of Co", "75 to 250 °C": "no growth of Co, with solid C favoured", "275 to 425 °C": "no growth of Co, with solid Co3O4 favoured", "450 to 475 °C": "no growth of Co, with solid C favoured", "500 to 525 °C": "self-limited growth, with solid C favoured", "550 to 650 °C": "no growth of Co, with solid Co3O4 favoured"}}, "one_simulated_cycle": {"about": "Cycle 3 of rev-vdW-DF2's simulation at 350 °C, on each nm². Only the largest amounts are given.", "doses": [{"dose": "Co(Me-amd)2", "gases_given_off_less_taken_up": {"H2(g)": 30, "HCN(g)": 18, "Co(Me-amd)2(g)": -4.4, "CO2(g)": 2.8, "H2O(g)": 1.0, "CO(g)": 0.89}, "left_after_its_purge": {"C*": 14, "O*": 4.4, "C2*": 0.089}}, {"dose": "H2O", "gases_given_off_less_taken_up": {"H2O(g)": -34, "H2(g)": 34, "CO2(g)": 13, "CO(g)": 0.71}, "left_after_its_purge": {"O*": 12}}]}, "simulated_window_up_to_400_°C": {"rev-vdW-DF2": "300 to 400 °C", "r²SCAN+rVV10": "350 to 400 °C", "optB88-vdW": "350 to 400 °C", "RPBE": "none", "agreement": "The functionals disagree on whether there is one.", "rev-vdW-DF2, if every adsorbate crowds every other": "none", "rev-vdW-DF2, if the steps whose tops weren't found have no barrier": "300 to 400 °C", "what the precursor's own deposition leaves of each window if its carbon can also become graphite with no barrier": {"rev-vdW-DF2": "none", "r²SCAN+rVV10": "none", "optB88-vdW": "none"}, "caveat": "Within rev-vdW-DF2's window, a long dose of the precursor by itself favours solid C. It might go on decomposing on that solid, which the model can't show, so a real window may end far lower.", "solids_within_a_cycle": "At 350 °C rev-vdW-DF2 favours solid C after Co(Me-amd)2, by 0.81 eV an atom; and Co3O4 after H2O, by 0.29 eV an atom. The model keeps such atoms on top, for another dose to remove, so a real film may be less pure, or that solid.", "self-limited growth, without the window's other conditions": {"rev-vdW-DF2": "225 to 400 °C", "r²SCAN+rVV10": "275 to 400 °C", "optB88-vdW": "250 to 400 °C", "RPBE": "none"}}}